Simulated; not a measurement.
{"formula": "LaY3O6", "space_group": "C2", "property": "point defect", "of": {"defect": "Fe on Y's site", "site": ["Y", "4c", 0.2487, 0.0262, 0.5339]}, "method": {"name": "r²SCAN supercell at one k-point, searched from several starting structures in PBEsol, corrected for its size, and set against HSE06's band edges", "program": "VASP 6.6.1, with our DFT code for the band edges and the permittivity, and pydefect 0.10.1 for the correction", "known_error": "Twenty-nine levels of Ti to Cu, nearly all in tetrahedral semiconductors, were 0.2 eV from measured ones on average, but both in gaps of over 3.5 eV were 0.8 too high; formation energies were 0.5 eV off for Schottky and Frenkel pairs, nearly all in halides, and a like calculation of neutral oxygen vacancies was 0.8 eV off."}, "notes": ["Only the nearest neighbours are listed, so longer bonds may be left out.", "The remaining notes are on the crystal's structure and ground state.", "The gap in r²SCAN is typically 20 to 30% too narrow, by our tests."], "caution": "Some of these results are doubtful; see the notes after them.", "structure": {"cell": {"a": 15.293, "b": 10.789, "c": 10.785, "beta": 134.85}, "sites": [["La", "2a", 0, 0, 0], ["La", "2a", 0, 0.4939, 0], ["La", "4c", 0.03, 0.7764, 0.2831], ["Y", "2b", 0, 0.0609, 0.5], ["Y", "2b", 0, 0.5543, 0.5], ["Y", "4c", 0.0344, 0.2758, 0.7812], ["Y", "4c", 0.2415, 0.2789, 0.7386], ["Y", "4c", 0.2485, 0.5261, 0.9667], ["Y", "4c", 0.2487, 0.0262, 0.5339], ["Y", "4c", 0.2497, 0.2742, 0.249], ["O", "4c", 0.1056, 0.4049, 0.7045], ["O", "4c", 0.114, 0.1517, 0.0087], ["O", "4c", 0.1152, 0.1755, 0.4747], ["O", "4c", 0.1156, 0.9096, 0.5266], ["O", "4c", 0.1232, 0.3699, 0.2684], ["O", "4c", 0.1227, 0.6482, 0.2189], ["O", "4c", 0.123, 0.6698, 0.7568], ["O", "4c", 0.1317, 0.8761, 0.993], ["O", "4c", 0.1519, 0.1361, 0.7811], ["O", "4c", 0.1534, 0.6302, 0.5256], ["O", "4c", 0.1565, 0.4112, 0.0219], ["O", "4c", 0.1591, 0.9171, 0.2917]], "relaxed_in": "r²SCAN", "starting_structure": "a guess, made by putting other elements into another crystal's structure, and relaxing or resizing it with learned potentials"}, "values": {"stable_charges": null, "transition_levels": null, "formation_energy_with_fermi_level_at_valence_band_top_eV": null, "formation_energy_with_fermi_level_in_mid_gap_eV": null}, "ground_state": {"method": "r²SCAN", "program": "our DFT code", "energy_above_hull_meV_per_atom": 22, "magnetic_order": "none"}, "notes_on_the_results": {"notes": ["Charges from +3 to −3 were calculated, in a supercell of 80 atoms whose images lie 10.8 Å apart. There, at one mean-value k-point, away from Γ, VASP relaxed 44 defect structures with PBEsol, and then, with r²SCAN, the best at each charge that the defect held. A relaxation stops, often at its first step in the second functional, once it is predicted to gain under 4 meV more in the first or 8 meV in the second, and that gain is counted. One that runs out of steps may have up to 50 meV left. The size correction (after Kumagai and Oba) uses a static permittivity of 14.0 to 14.2 by axis. Of three sites it is on the one that is lowest at a charge of −1, by 0.00 and 0.01 eV in PBEsol. Its other charges were started only there, and on another site its levels may differ. Of the seven sites that Y has, only three were calculated.", "The band edges are HSE06's, by our DFT code, 5.2 eV apart. Aligned by the mean electrostatic potential, HSE06's valence-band top lies 0.72 eV below r²SCAN's, and its conduction-band bottom 0.29 eV above r²SCAN's, whose gap is 4.18 eV with the supercell's settings. Unless it is said below, a deep level stays put while those edges move, so its depth changes by that edge's shift.", "The defect's levels aren't settled, since at a charge of −1 and −3 a run didn't finish or didn't settle.", "The study goes on without counting those runs of the defect, so none of the numbers below is settled. As the Fermi level rises through the gap, the defect's charge goes from +3 to +2, then +1, then 0, then −2. (+3/+2) lies 0.44 eV above the valence-band top and 4.75 eV below the conduction-band bottom. (+2/+1) lies 0.73 eV above the valence-band top and 4.46 eV below the conduction-band bottom. (+1/0) lies 1.53 eV above the valence-band top and 3.66 eV below the conduction-band bottom. (0/−2) lies 3.73 eV above the valence-band top and 1.46 eV below the conduction-band bottom. It takes more than one electron at once (negative U), and there the charge −1 lies 0.29 eV higher.", "At a charge of −2, with three unpaired electrons and 91% of the atoms' spin on one Fe, it has 3 O at 1.92 to 2.07 Å, where Y had 6 O at 2.24 to 2.35 Å (of which 3 O are now 3.20 to 3.77 Å away), and lies 1.1 Å off the site. At a charge of 0, with five unpaired electrons and 84% of the atoms' spin on one Fe, it has 4 O at 1.95 to 2.04 Å, where Y had 6 O at 2.24 to 2.35 Å (of which 2 O are now 2.88 to 3.02 Å away), and lies 0.5 Å off the site. At a charge of +1, with four unpaired electrons and 88% of the atoms' spin on one Fe, it has 5 O at 1.85 to 2.03 Å, where Y had 6 O at 2.24 to 2.35 Å (of which 1 O is now 3.21 Å away), and lies 0.3 Å off the site. At a charge of +2, with three unpaired electrons and 87% of the atoms' spin on one Fe, it has 5 O at 1.78 to 1.96 Å, where Y had 6 O at 2.24 to 2.35 Å (of which 1 O is now 3.28 Å away), and lies 0.4 Å off the site. At a charge of +3, with four unpaired electrons and 67% of the atoms' spin on one Fe, it has 5 O at 1.78 to 1.93 Å, where Y had 6 O at 2.24 to 2.35 Å (of which 1 O is now 3.39 Å away), and 2 O atoms have moved 0.7 to 0.8 Å off their sites.", "Formation energy, not settled: 1.98 eV with the Fermi level in mid-gap (−0.72 eV at the valence-band top and −0.94 eV at the conduction-band bottom), under the conditions of growth that favour the defect most, with chemical potentials, counted from the elements at 0 K, of −3.09 eV for Fe and −8.03 eV for Y, in equilibrium with solid La₂O₃ from the Materials Project, solid Y₂O₃ from the Materials Project and solid LaFeO₃ from the Materials Project. Where the energy is below zero, the defect would form until it had moved the Fermi level. These energies put the crystal 22 meV per atom above its competing phases of other formulas, which is within the functional's error, so it is taken as level with them, which narrows the chemical potentials' range or fixes them.", "At a charge of −2 the defect can capture a hole from the valence-band top, which frees 3.44 eV. Its luminescence isn't settled, since its levels aren't, so these numbers are only for information. The atoms then move, by 5.7 amu^½ Å in mass-weighted distance, and give 1.37 eV to phonons, so the emission peaks at 2.08 eV. Of that relaxation, 0.30 eV is the correction for the cell's size, mostly for the ions' polarisation beyond it. The motion and its forces are only those within the cell. By the forces that set off that motion, the phonons' mean energy is 46 meV, and so the Huang–Rhys factor is 30. That makes the band 0.59 eV wide at half its height in the cold, and 0.70 eV at 300 K. The two states' parabolas cross 0.79 eV up, which is the classical barrier to capture without light. Any error in HSE06's gap passes into these energies. This capture is at the level (−1/−2), 3.44 eV above the valence-band top and 1.75 eV below the conduction-band bottom. That isn't among the levels above, since the state at a charge of −1 misses being stable by 0.29 eV where it comes nearest. In that state, with two unpaired electrons and 98% of the atoms' spin on one Fe, it has 4 O at 1.96 to 2.06 Å, where Y had 6 O at 2.24 to 2.35 Å (of which 2 O are now 3.32 to 3.37 Å away), and lies 0.7 Å off the site.", "At a charge of −1 and −3 at least one starting structure didn't settle, or rearranged the whole cell, and is left out. Where Fe has a partly filled d or f shell, its levels are less sure, since r²SCAN misplaces such a shell. Much of the conduction-band bottom lies on La, whose 4f levels r²SCAN misplaces, so the defect's levels are less sure than usual."]}, "run_times": {"this_property": ["Our DFT code, r²SCAN single point (40 atoms, 24 k-points): 25 s on 16 vCPUs (Intel Xeon).", "Our DFT code, HSE06 single point with band energies (40 atoms, 2×2×2 k-mesh, bands at 1 k-point): 6.3 min on 16 vCPUs (Intel Xeon).", "Our DFT code, r²SCAN single point with band energies (40 atoms, 3×3×3 k-mesh, bands at 4 k-points): 33 s on 16 vCPUs (Intel Xeon).", "Our DFT code, r²SCAN DFPT Γ-point phonons, permittivity and Born charges with their ground state (40 atoms, 24 k-points, further k-points of its own for the field's response): 4.6 min on 16 vCPUs (AMD EPYC).", "pydefect, finite-size charge corrections, 44 runs: 2 to 4 s each on 4 vCPUs, summing to 1.9 min.", "Its runs, timed or not, include those on the perfect crystal, and any on an element, but not those behind its hull of competing phases."]}}